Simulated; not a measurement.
{"formula": "Cr2Pd9Au", "space_group": "P4/mmm", "property": "magnetic moments under pressure", "method": {"name": "r²SCAN, from cells of slightly less and more volume with the shape and atoms relaxed, at 0 K", "program": "dft", "known_error": "In our tests of r²SCAN on three strongly magnetic metals, the net moment's fall with pressure was within 12% of the measured one in two of them, but three times too small in YFe₂, and in 29 crystals whose d ln m/d ln V was 1 or more, another meta-GGA found no magnetic order in half, and typically differed by a factor of two in the rest."}, "notes": ["The values leave out spin–orbit coupling.", "The remaining notes are on the crystal's structure and ground state.", "r²SCAN puts the magnetic metals Cr, Fe and Co too low in energy beside many of their compounds, so one that has been made can seem unstable, most of all where that element is among its competing phases.", "r²SCAN can give a metal moments that are too large, or that the real one lacks, and can choose the wrong order."], "structure": {"cell": {"a": 3.913, "c": 11.754}, "sites": [["Cr", "2g", 0, 0, 0.3345], ["Pd", "1c", 0.5, 0.5, 0], ["Pd", "2e", 0, 0.5, 0.5], ["Pd", "2h", 0.5, 0.5, 0.3374], ["Pd", "4i", 0, 0.5, 0.174], ["Au", "1a", 0, 0, 0]], "relaxed_in": "r²SCAN", "starting_structure": "a calculated one from the Alexandria database"}, "values": {"log_moment_slope_with_log_volume": 0.63, "hydrostatic_bulk_modulus_GPa": 171}, "ground_state": {"method": "r²SCAN", "program": "dft", "energy_above_hull_meV_per_atom": 1, "magnetic_order": "antiferromagnetic"}, "notes_on_the_results": {"notes": ["With 2% less and more volume (steps of 0.02 in ln V), and the shape and atoms relaxed, in the same magnetic order, the pressure changes by +3.60 and −3.23 GPa, which is a bulk modulus of 171 GPa. Each 1% of volume changes a by 0.33% and c by 0.34%.", "The integral of the spin density's size, which is 0.65 μB per atom, changes by −1.27% when squeezed and by +1.23% when stretched, so d ln m/d ln V is 0.63."]}, "run_times": {"this_property": ["r²SCAN relaxation in a fixed cell, 7 runs (24 atoms, 294 k-points, spin-polarised): from 35 s to 2.0 min (both of those: 1 step) on 16 vCPUs, summing to 8.6 min."]}}